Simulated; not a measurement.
{"material": "amorphous In₅₇Ga₂₄Sn₁₉ oxide", "nominal_atomic_percent": {"Ga": 9.25, "In": 21.97, "O": 61.46, "Sn": 7.32}, "how_its_cells_were_made": "The learned potential PET-MAD-S 1.6 cooled 6 melts of about 98 atoms (starting temperature 3400 to 4400 K) at 75 to 240 K/ps, with its pressure corrected to DFT's, to 45% of their starting temperature, and then to 300 K in a few ps. VASP, in r²SCAN+rVV10 without spin, then relaxed each glass's atoms and volume at 0 K. Springs kept the hot anions from pairing. So fast a quench leaves more disorder than a real glass has, and the composition may really crystallise or unmix.", "cells": 6, "density": {"method": "The volume that VASP's r²SCAN+rVV10 gave after the learned potential's quench.", "known_error": "It was 4% from the measured density (root mean square) in 45 oxide glasses and dense films.", "g_per_cm3": 6.52}, "thermal_conductivity": {"method": "Calculated by the harmonic theory of Allen and Feldman, in r²SCAN+rVV10 without spin, by our plane-wave PAW DFT code. That relaxed each cell's atoms again at its volume, to 0.003 eV/Å, and found its force constants by perturbation theory, at 500 eV and Γ. They were interpolated to 4×4×4 wavevectors, with the long-ranged forces of the Born charges. A mode's diffusivity sums its couplings to the others by the heat flux, and we gave that sum's delta function a Gaussian's standard deviation of 1 to 1.1 meV, which is four spacings of the lower half of the modes. The modes have Bose–Einstein statistics, and the structure is frozen at every temperature. Anharmonicity, the long free paths of sound waves, any electrons' heat and a film's interfaces are left out.", "known_error": "It usually reads low, and it failed its check on films. For about 55 bulk oxide glasses at room temperature, it gave a median 0.8 of the measured value, and 0.65 to 1.1 for eight in ten. About a quarter of those were measured as diffusivities, which we multiplied by our own heat capacities. For 19 oxide and nitride films the median was 0.8 too, but that range was 0.5 to 1.6, and it predicted the changes between one laboratory's films no better than assuming none. In–Zn and In–Ga–Zn oxides read 0.45 to 0.75, and no oxide of Hf or Zr could be checked. Other temperatures are nearly unchecked, and the cold values can be much lower still, as Si₃N₄'s was at 100 K.", "numerical_tests": "In tests on three to fourteen oxide cells each, other k-points, a higher cutoff or HSE06 moved the value at 300 K by under 2%. Twice the atoms moved Al₂O₃'s by 2%, and SiO₂'s by −1 ± 8%. VASP's force constants, with our own sum, agreed within 3% in two cells.", "cautions": ["Some of these results are doubtful; see the notes after them."], "at_300_k_w_per_m_k": 0.809, "its_standard_error_over_the_cells": 0.01, "by_cell_at_300_k_w_per_m_k": {"1": 0.838, "2": 0.836, "3": 0.805, "4": 0.814, "5": 0.784, "6": 0.777}, "thermal_diffusivity_at_300_k_mm2_per_s": 0.322, "by_temperature_w_per_m_k": {"100 K": 0.448, "150 K": 0.592, "200 K": 0.692, "250 K": 0.761, "300 K": 0.809, "400 K": 0.867, "500 K": 0.899, "600 K": 0.918}, "notes_on_the_results": {"cautions": ["In cell 4, some interpolated modes away from Γ are imaginary, and are left out."]}}, "minimum_thermal_conductivity": {"method": "Cahill and Pohl's formula, for comparison, with the speeds of sound from Voigt's averages of VASP's r²SCAN+rVV10 elastic constants. For those a learned potential proposed how the ions follow a strain.", "known_error": "For about 75 oxides and nitrides, the value at 300 K was a median 1.0 times the measured one, and 0.7 to 1.6 for eight in ten. Such cells' Young's moduli average about a fifth under the measured ones, so the speeds are probably a tenth low.", "longitudinal_and_transverse_speeds_km_per_s": [5.22, 2.63], "at_300_k_w_per_m_k": 0.95, "at_high_temperature_w_per_m_k": 1.1}, "thermodynamics": {"method": "Our harmonic sums over the same r²SCAN+rVV10 modes of our DFT code, at constant volume.", "known_error": "They weren't checked against measurements. They leave out anharmonicity, expansion, the glass transition and the configurational entropy.", "heat_capacity_j_per_g_k": {"100 K": 0.169, "150 K": 0.247, "200 K": 0.308, "250 K": 0.353, "300 K": 0.385, "400 K": 0.426, "500 K": 0.448, "600 K": 0.462}, "vibrational_entropy_at_300_k_j_per_k_and_mole_of_atoms": 21.1, "zero_point_energy_mev_per_atom": 64.4}, "vibrations": {"method": "Our sums over the same harmonic r²SCAN+rVV10 modes and Allen–Feldman diffusivities of our DFT code, with the cells pooled. A participation ratio is 1 where all atoms share a mode's energy equally.", "known_error": "They weren't checked against measurements. In four cells of various glasses, VASP's wavenumbers agreed within about 5 cm⁻¹ (root mean square). So small a cell describes the lowest band poorly, and overstates a localised mode's participation ratio.", "columns": ["per cent of the modes", "their mean diffusivity in mm²/s", "per cent of the conductivity at 300 K", "their mean participation ratio at Γ", "per cent of the infrared intensity at Γ, by the Born charges of every cell"], "by_wavenumber_per_cm": {"0 to 50": [1.6, 0.946, 6.0, 0.21, 0.3], "50 to 100": [8.6, 0.49, 16.7, 0.27, 1.2], "100 to 150": [11.5, 0.42, 18.8, 0.32, 2.3], "150 to 200": [9.8, 0.38, 14.1, 0.37, 4.7], "200 to 250": [8.9, 0.301, 9.8, 0.39, 6.4], "250 to 300": [7.9, 0.232, 6.4, 0.37, 7.7], "300 to 350": [6.5, 0.211, 4.5, 0.32, 8.5], "350 to 400": [5.9, 0.236, 4.3, 0.27, 11.3], "400 to 450": [6.1, 0.248, 4.4, 0.25, 15.3], "450 to 500": [6.1, 0.266, 4.3, 0.27, 12.0], "500 to 550": [6.2, 0.253, 3.8, 0.27, 10.3], "550 to 600": [6.0, 0.227, 3.0, 0.24, 7.4], "600 to 650": [5.6, 0.195, 2.2, 0.2, 5.8], "650 to 700": [4.6, 0.156, 1.3, 0.15, 3.5], "700 to 750": [3.1, 0.09, 0.5, 0.1, 1.9], "750 to 800": [1.5, 0.03, 0.1, 0.04, 1.2], "800 to 850": [0.1, 0.004, 0.0, 0.02, 0.1]}}, "dielectric_response": {"method": "Perturbation theory in r²SCAN+rVV10 by our DFT code, on a shifted 2×2×2 mesh, with the ions' part from the harmonic modes at Γ. One soft mode can dominate that part in a cell, so these are medians over every cell.", "known_error": "These weren't themselves checked against measurements. In 356 oxide cells both constants were a median 2% above those of a method in VASP, whose static constant erred by about 25% against measured oxides. That one was 1.6 to 1.8 times too high for five of nine films with much La or Zr, and only 0.4 to 0.6 of the four highest measured constants, those of Nb₂O₅, SrTa₂O₆, LaLuO₃ and a bismuth borate.", "electronic_dielectric_constant": 4.26, "static_dielectric_constant": 15.2, "mean_born_charges_e": {"Ga": 3.01, "In": 3.29, "O": -2.11, "Sn": 4.02}}, "notes_on_the_results": {"remarks": ["1 of the 6 melts showed Bragg peaks at first, and ended amorphous only when cooled again, faster."]}, "run_times": ["r²SCAN+rVV10 relaxation, perturbation theory with a field and Allen–Feldman sums in our DFT code, 6 runs (96 to 101 atoms): 580 to 671 s each on 16 vCPUs (AMD EPYC)."]}